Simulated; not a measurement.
{"material": "Cu(111) on KTaO₃(110) (cubic perovskite structure)", "family": "metal films on oxides and halides", "design": {"metal": "Cu(111)", "substrate": "KTaO3(110)"}, "interface": "Cu(111) on KTaO₃(110) (cubic perovskite structure)", "metal_structure": "fcc", "model": "A clean film on a clean face, at 0 K. It is strained to a common cell with at least six of its atoms to a layer, and never to a smaller one or a multiple of that, even where the two lattices match, so it usually meets the face at many different sites. The work of adhesion is the work to part them, or twice the metal's surface energy if that is less. The contact angle follows from it by the Young–Dupré equation.", "method": "r²SCAN+rVV10 with PAW at 450 eV, in the DFT code. The learned potential PET-MAD searched for the face's reconstruction and the film's placing, and DFT relaxed the lowest that it found, with the ceramic's lower half held and the film's outer layers rigid. There is no dipole correction. Each material's crystal and surface energy, and an insulator's band edges, were calculated once beforehand, and aren't among this design's timed runs.", "check_against_measurements": {"summary": "The work of adhesion was compared with published wetting, mostly read at second hand (Harding 1970, Ogino 1973, Li 1992, Gladkikh 2015, and others). Nearly all is of liquid drops, whose works were divided by 0.78, the median ratio of the liquids' measured tensions to the calculated surface energies. On 46 pairs, changes were 0.73 J/m² off, against 0.84 for predicting none, but changes of substrate alone were no better than predicting none, and Fe, Co and Ni on silica came out about 1 J/m² too low. So the least change is supported only for a change of metal. A single contact angle, fitted to all pairs, does better, at 0.60. Pairs that reacted in the laboratory were left out, though some are allowed here, such as Ti on MgO. The angle was not scored, and the height and the barrier are unchecked. Three pairs that were found later, on Y₂O₃ and BaTiO₃, were missed by 0.4 to 0.6 J/m², and leave those figures nearly as they are. Only 16 of the listed crystals were compared, so the rest are unchecked, as are films of Sb, Bi and compounds.", "properties": {"work of adhesion": {"bar": "missed, with an error in a change of 0.73 J/m² where at most 0.45 was allowed, and 73% of signs right where 80% were needed", "least_change_taken_as_resolved": "0.8 J/m²"}}, "failed": {"a work of adhesion's change between two substrates": "an error in a change of 0.68 J/m², against a bar of 0.45 and 0.60 for predicting no change"}}, "warnings": ["This face is polar, so half of its outermost plane was moved to the slab's other side. A real one may be compensated otherwise.", "A barrier below about 1 eV may be no barrier at all, since r²SCAN's Fermi level stops near its own conduction edge, which lies up to 0.8 eV below HSE06's.", "There is no Hubbard U, and no spin unless the metal is a magnet, so electrons that pass to the oxide's cations are poorly described."], "work_of_adhesion_J_per_m2": 0.83, "work_to_part_J_per_m2": 0.83, "work_to_part_before_sides_relax_J_per_m2": 1.04, "work_to_part_by_PET_MAD_J_per_m2": 0.57, "given_back_as_sides_relax_J_per_m2": {"film": 0.04, "ceramic": 0.17}, "contact_angle_degrees": 123, "metal_surface_energy_J_per_m2": 1.85, "ceramic_surface_energy_mean_of_both_faces_J_per_m2": 1.57, "first_layer_above_highest_ceramic_atom_angstrom": 1.72, "first_layer_to_nearest_ceramic_atom": {"Cu–O": {"least_angstrom": 1.97, "mean_angstrom": 2.65, "film_atoms": 16, "film_atoms_near_the_least": 6, "near_means_within_angstrom": 0.35}, "Cu–K": {"least_angstrom": 3.09, "mean_angstrom": 3.55, "film_atoms": 16, "film_atoms_near_the_least": 7, "near_means_within_angstrom": 0.35}, "Cu–Ta": {"least_angstrom": 3.09, "mean_angstrom": 3.68, "film_atoms": 16, "film_atoms_near_the_least": 6, "near_means_within_angstrom": 0.35}}, "in_the_top_angstrom_of_a_cell_of_the_bare_face": "1 O and 1 K", "area_angstrom2": 89.7, "film_principal_strains": [0.0381, -0.0169], "angle_as_laid_between_film_shortest_in_plane_bond_and_face_shortest_repeat_degrees": 15.8, "k_mesh": [4, 2, 1], "ceramic_HSE06_gap_on_its_mesh_eV": 3.6, "barrier_definition": "The bulk's HSE06 conduction edge, lined up on the electrostatic potential at the slab's middle atoms, less the slab's r²SCAN+rVV10 Fermi level. The range is the span of those atoms' line-ups. That span is between single sites of a thin, relaxed slab, and isn't the mean's error. In 173 test designs the innermost atoms alone moved the mean by at most about 0.25 eV.", "bulk_HSE06_and_r2SCAN_edges_seconds_on_16_CPUs": 7, "crystals": ["KTaO₃ is indexed in Pm-3m, with a = 3.981 Å, as DFT relaxed it. It started from the Crystallography Open Database's entry 2102087, which PET-MAD relaxed first."], "structure_relaxed_by_PET_MAD": {"cell_angstrom": [[-5.63, 3.981, 0.0], [-5.63, -11.943, 0.0], [0.0, 0.0, 27.385]], "elements": ["O", "O", "O", "O", "K", "K", "K", "K", "Ta", "Ta", "Ta", "Ta", "O", "O", "O", "O", "O", "O", "O", "O", "O", "O", "O", "O", "K", "K", "K", "K", "Ta", "Ta", "Ta", "Ta", "O", "O", "O", "O", "O", "O", "O", "O", "O", "O", "O", "O", "K", "K", "K", "K", "Ta", "Ta", "Ta", "Ta", "O", "O", "O", "O", "O", "O", "O", "O", "Cu", "Cu", "Cu", "Cu", "Cu", "Cu", "Cu", "Cu", "Cu", "Cu", "Cu", "Cu", "Cu", "Cu", "Cu", "Cu", "Cu", "Cu", "Cu", "Cu", "Cu", "Cu", "Cu", "Cu", "Cu", "Cu", "Cu", "Cu", "Cu", "Cu", "Cu", "Cu", "Cu", "Cu", "Cu", "Cu", "Cu", "Cu", "Cu", "Cu", "Cu", "Cu", "Cu", "Cu", "Cu", "Cu", "Cu", "Cu", "Cu", "Cu", "Cu", "Cu", "Cu", "Cu", "Cu", "Cu", "Cu", "Cu", "Cu", "Cu", "Cu", "Cu", "Cu", "Cu"], "positions_angstrom": [[-7.294, -5.971, 5.5], [-7.294, -1.99, 5.5], [-7.294, -9.952, 5.5], [-1.664, -1.99, 5.5], [-5.757, -7.962, 6.348], [-5.757, -3.981, 6.348], [-0.127, 0.0, 6.348], [-5.757, 0.0, 6.348], [-8.39, -5.972, 6.911], [-8.39, -1.991, 6.911], [-8.39, -9.953, 6.911], [-2.76, -1.991, 6.911], [-8.741, -7.962, 6.815], [-8.741, -3.981, 6.815], [-3.111, 0.0, 6.815], [-3.111, -3.981, 6.815], [-7.201, -5.971, 8.311], [-7.201, -1.99, 8.311], [-7.201, -9.952, 8.311], [-1.571, -1.99, 8.311], [-10.114, -5.971, 8.116], [-4.484, -5.971, 8.116], [-4.484, 1.991, 8.116], [-4.484, -1.99, 8.116], [-8.445, -7.962, 9.638], [-8.445, -3.981, 9.638], [-2.815, 0.0, 9.638], [-2.815, -3.981, 9.638], [-5.63, -5.971, 9.638], [-5.63, -1.99, 9.638], [-5.63, -9.952, 9.638], [-5.63, 1.99, 9.638], [-5.63, -7.962, 9.638], [-5.63, -3.981, 9.638], [0.0, 0.0, 9.638], [-5.63, -0.0, 9.638], [-10.054, -5.97, 11.15], [-4.422, -5.973, 11.169], [-4.428, 1.995, 11.165], [-4.432, -1.989, 11.158], [-7.179, -5.972, 11.025], [-7.163, -1.992, 11.084], [-7.164, -9.949, 11.082], [-1.552, -1.995, 11.025], [-5.733, -7.983, 12.721], [-5.732, -3.978, 12.738], [-0.099, 0.008, 12.792], [-5.741, -0.008, 12.746], [-8.422, -5.98, 12.386], [-8.443, -1.997, 12.411], [-8.447, -9.959, 12.407], [-2.798, -1.994, 12.381], [-8.688, -7.962, 12.456], [-8.671, -3.983, 12.466], [-3.054, 0.006, 12.455], [-3.041, -3.981, 12.464], [-7.27, -6.008, 13.826], [-7.377, -2.001, 13.953], [-7.384, -9.93, 13.946], [-1.666, -1.951, 13.832], [-7.528, 2.578, 15.7], [-10.649, 5.816, 15.778], [-8.242, 5.088, 15.677], [-9.348, 0.875, 15.764], [-6.821, 0.13, 15.865], [-10.008, 3.352, 15.782], [-8.611, -1.621, 15.654], [-11.769, 1.615, 15.664], [-10.339, -3.391, 15.811], [-13.544, -0.157, 15.805], [-11.006, -0.892, 15.826], [-12.102, -5.149, 15.692], [-9.687, -5.864, 15.754], [-12.799, -2.616, 15.693], [-11.374, -7.631, 15.891], [-14.627, -4.329, 15.771], [-8.508, 3.641, 17.737], [-6.089, 2.872, 17.809], [-9.218, 6.122, 17.788], [-10.322, 1.9, 17.779], [-7.861, 1.173, 17.804], [-10.993, 4.388, 17.82], [-9.555, -0.614, 17.779], [-7.133, -1.345, 17.788], [-11.371, -2.329, 17.803], [-8.888, -3.071, 17.796], [-12.063, 0.174, 17.778], [-13.096, -4.06, 17.732], [-10.668, -4.83, 17.783], [-13.806, -1.595, 17.788], [-12.43, -6.546, 17.804], [-9.928, -7.31, 17.83], [-9.542, 4.685, 19.829], [-7.079, 3.939, 19.829], [-4.616, 3.193, 19.829], [-11.301, 2.944, 19.829], [-8.838, 2.197, 19.829], [-6.375, 1.451, 19.829], [-10.598, 0.456, 19.829], [-8.134, -0.291, 19.829], [-12.357, -1.286, 19.829], [-9.894, -2.032, 19.829], [-7.431, -2.779, 19.829], [-14.116, -3.028, 19.829], [-11.653, -3.774, 19.829], [-9.19, -4.52, 19.829], [-13.412, -5.516, 19.829], [-10.949, -6.262, 19.829], [-7.431, 2.529, 21.885], [-10.598, 5.764, 21.885], [-8.134, 5.017, 21.885], [-9.19, 0.787, 21.885], [-6.727, 0.041, 21.885], [-9.894, 3.276, 21.885], [-8.486, -1.701, 21.885], [-11.653, 1.534, 21.885], [-10.246, -3.442, 21.885], [-13.412, -0.208, 21.885], [-10.949, -0.954, 21.885], [-12.005, -5.184, 21.885], [-9.542, -5.93, 21.885], [-12.709, -2.696, 21.885], [-11.301, -7.672, 21.885], [-14.468, -4.438, 21.885]]}, "structure_relaxed_by_DFT": {"cell_angstrom": [[-5.63, 3.981, 0.0], [-5.63, -11.943, 0.0], [0.0, 0.0, 27.385]], "elements": ["O", "O", "O", "O", "K", "K", "K", "K", "Ta", "Ta", "Ta", "Ta", "O", "O", "O", "O", "O", "O", "O", "O", "O", "O", "O", "O", "K", "K", "K", "K", "Ta", "Ta", "Ta", "Ta", "O", "O", "O", "O", "O", "O", "O", "O", "O", "O", "O", "O", "K", "K", "K", "K", "Ta", "Ta", "Ta", "Ta", "O", "O", "O", "O", "O", "O", "O", "O", "Cu", "Cu", "Cu", "Cu", "Cu", "Cu", "Cu", "Cu", "Cu", "Cu", "Cu", "Cu", "Cu", "Cu", "Cu", "Cu", "Cu", "Cu", "Cu", "Cu", "Cu", "Cu", "Cu", "Cu", "Cu", "Cu", "Cu", "Cu", "Cu", "Cu", "Cu", "Cu", "Cu", "Cu", "Cu", "Cu", "Cu", "Cu", "Cu", "Cu", "Cu", "Cu", "Cu", "Cu", "Cu", "Cu", "Cu", "Cu", "Cu", "Cu", "Cu", "Cu", "Cu", "Cu", "Cu", "Cu", "Cu", "Cu", "Cu", "Cu", "Cu", "Cu", "Cu", "Cu"], "positions_angstrom": [[-7.294, -5.971, 5.5], [-7.294, -1.99, 5.5], [-7.294, -9.952, 5.5], [-1.664, -1.99, 5.5], [-5.757, -7.962, 6.348], [-5.757, -3.981, 6.348], [-0.127, 0.0, 6.348], [-5.757, 0.0, 6.348], [-8.39, -5.972, 6.911], [-8.39, -1.991, 6.911], [-8.39, -9.953, 6.911], [-2.76, -1.991, 6.911], [-8.741, -7.962, 6.815], [-8.741, -3.981, 6.815], [-3.111, 0.0, 6.815], [-3.111, -3.981, 6.815], [-7.201, -5.971, 8.311], [-7.201, -1.99, 8.311], [-7.201, -9.952, 8.311], [-1.571, -1.99, 8.311], [-10.114, -5.971, 8.116], [-4.484, -5.971, 8.116], [-4.484, 1.991, 8.116], [-4.484, -1.99, 8.116], [-8.445, -7.962, 9.638], [-8.445, -3.981, 9.638], [-2.815, 0.0, 9.638], [-2.815, -3.981, 9.638], [-5.63, -5.971, 9.638], [-5.63, -1.99, 9.638], [-5.63, -9.952, 9.638], [-5.63, 1.99, 9.638], [-5.63, -7.962, 9.638], [-5.63, -3.981, 9.638], [0.0, 0.0, 9.638], [-5.63, 0.0, 9.638], [-10.019, -5.974, 11.098], [-4.403, -5.974, 11.134], [-4.407, 1.994, 11.131], [-4.394, -1.989, 11.103], [-7.21, -5.97, 10.954], [-7.179, -1.985, 11.02], [-7.184, -9.952, 11.018], [-1.574, -1.996, 10.961], [-5.662, -8.004, 12.567], [-5.672, -3.947, 12.569], [-0.04, 0.04, 12.594], [-5.677, -0.03, 12.584], [-8.357, -5.977, 12.434], [-8.409, -1.991, 12.416], [-8.41, -9.954, 12.418], [-2.733, -1.988, 12.42], [-8.631, -7.964, 12.465], [-8.611, -3.983, 12.459], [-3.0, -0.003, 12.449], [-2.995, -3.972, 12.455], [-6.983, -5.995, 13.641], [-7.205, -1.988, 13.823], [-7.203, -9.941, 13.82], [-1.39, -1.974, 13.672], [-7.517, 2.607, 15.504], [-10.624, 5.829, 15.517], [-8.236, 5.108, 15.485], [-9.314, 0.891, 15.522], [-6.802, 0.143, 15.648], [-9.964, 3.351, 15.536], [-8.608, -1.599, 15.471], [-11.71, 1.616, 15.479], [-10.294, -3.373, 15.581], [-13.523, -0.137, 15.595], [-10.987, -0.892, 15.588], [-12.054, -5.116, 15.52], [-9.638, -5.854, 15.488], [-12.783, -2.612, 15.514], [-11.349, -7.607, 15.663], [-14.609, -4.313, 15.532], [-8.498, 3.643, 17.531], [-6.068, 2.874, 17.57], [-9.215, 6.133, 17.557], [-10.303, 1.906, 17.556], [-7.844, 1.166, 17.577], [-10.978, 4.392, 17.578], [-9.553, -0.599, 17.559], [-7.119, -1.341, 17.557], [-11.352, -2.331, 17.581], [-8.871, -3.067, 17.585], [-12.046, 0.167, 17.549], [-13.09, -4.064, 17.519], [-10.644, -4.828, 17.554], [-13.8, -1.59, 17.566], [-12.413, -6.551, 17.578], [-9.917, -7.298, 17.599], [-9.541, 4.67, 19.593], [-7.078, 3.924, 19.593], [-4.615, 3.177, 19.593], [-11.3, 2.928, 19.593], [-8.837, 2.182, 19.593], [-6.374, 1.436, 19.593], [-10.597, 0.44, 19.593], [-8.134, -0.306, 19.593], [-12.356, -1.301, 19.593], [-9.893, -2.048, 19.593], [-7.43, -2.794, 19.593], [-14.115, -3.043, 19.593], [-11.652, -3.79, 19.593], [-9.189, -4.536, 19.593], [-13.412, -5.531, 19.593], [-10.949, -6.278, 19.593], [-7.43, 2.514, 21.649], [-10.597, 5.748, 21.649], [-8.134, 5.002, 21.649], [-9.189, 0.772, 21.649], [-6.726, 0.026, 21.649], [-9.893, 3.26, 21.649], [-8.486, -1.716, 21.649], [-11.652, 1.518, 21.649], [-10.245, -3.458, 21.649], [-13.412, -0.223, 21.649], [-10.949, -0.97, 21.649], [-12.004, -5.199, 21.649], [-9.541, -5.946, 21.649], [-12.708, -2.711, 21.649], [-11.3, -7.688, 21.649], [-14.467, -4.453, 21.649]]}, "run_times": ["search of a film's placings with PET-MAD (124 atoms): 71 s on 16 vCPUs (Intel Xeon).", "r²SCAN+rVV10 relaxation of a slab, 5 runs (60 to 124 atoms): 41 to 772 s each on 16 vCPUs (AMD EPYC, Intel Xeon).", "r²SCAN+rVV10 levels of a slab (124 atoms): 221 s on 16 vCPUs (Intel Xeon)."]}